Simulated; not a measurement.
{"formula": "Ac2BiIrO8", "space_group": "P-1", "property": "refractive index and optical absorption", "method": {"name": "r²SCAN by independent particles, moved to HSE06's gap, without excitons, local fields, phonons or spin–orbit coupling", "program": "dft", "known_error": "We have no test on magnets, and in our tests on 54 other crystals with direct gaps over 1.2 eV, it missed the refractive index measured below the gap by 3% on average."}, "notes": ["Spin–orbit coupling, which is left out, may change the gap and this spectrum.", "The onsets share the error of HSE06's gap. In our one test on a magnet of a 4d or 5d metal HSE06's gap was about 2 eV wider than the measured one, and in 44 magnetic insulators of 3d metals it missed by 0.7 eV on average.", "The remaining notes are on the crystal's structure and ground state.", "The magnetic orders were compared without spin–orbit coupling, which is strong on Ir, and can change which is lowest.", "r²SCAN can choose the wrong magnetic order, or give one to a crystal that really has none."], "caution": "Some of these results are doubtful; see the notes after them.", "structure": {"cell": {"a": 5.391, "b": 6.284, "c": 6.442, "alpha": 75.87, "beta": 75.69, "gamma": 70.29}, "sites": [["Bi", "1a", 0, 0, 0], ["Ac", "2i", 0.3831, 0.3525, 0.3096], ["Ir", "1b", 0, 0, 0.5], ["O", "2i", 0.2141, 0.0669, 0.2082], ["O", "2i", 0.2016, 0.6811, 0.5297], ["O", "2i", 0.2298, 0.06, 0.6647], ["O", "2i", 0.2557, 0.6692, 0.0175]], "relaxed_in": "r²SCAN", "starting_structure": "a calculated one from the Alexandria database"}, "values": {"refractive_index_at_long_wavelengths": 2.26, "electronic_permittivity": 5.1, "refractive_index_at_589_nm": 2.47, "refractive_index_at_589_nm_by_polarisation": {"at 25° from a": 2.18, "at 38° from b": 2.52, "at 4° from c": 2.69}, "birefringence_at_long_wavelengths": 0.372, "birefringence_at_589_nm": 0.517, "abbe_number": null, "onset_of_direct_absorption_at_1_per_μm_eV": 2.25, "onset_above_band_gap_eV": 0.05, "onset_of_direct_absorption_at_10_per_μm_eV": 2.5, "direct_absorption_at_589_nm_per_μm": 0, "efficiency_of_an_ideal_solar_cell_0.5_μm_thick_by_direct_absorption_percent": 15.0}, "ground_state": {"method": "r²SCAN", "program": "dft", "energy_above_hull_meV_per_atom": 8, "magnetic_order": "antiferromagnetic"}, "notes_on_the_results": {"notes": ["Every transition is moved up by 1.24 eV, which makes the least direct gap 2.23 eV, as in HSE06. The band gap in HSE06 is 2.20 eV, and without phonons nothing is absorbed between the two.", "The transition across r²SCAN's least direct gap is weak: its Kane energy 2|p|²/m is 0.01 eV, as a mean over polarisations. No transition at that point up to 3.0 eV higher has a mean Kane energy of 1 eV.", "Some polarisation reaches 1 per μm at 2.23 eV, and at 2.46 eV all of them do, a spread of 0.23 eV. The first polarisation lies at 17° from a and the last nearly perpendicular to the bc plane, 21° apart. In between, the strongest absorption falls back to 0.11 per μm, at 2.42 eV.", "Up to 9 eV, the mean ε₂, smoothed by 0.1 eV, has peaks of 0.89 at 2.5 eV and 9.3 at 3.7 eV.", "The mean index doesn't rise from 656 nm to 486, where it is 2.41 and 2.32, so it has no Abbe number.", "Sunlight (AM1.5G) offers 10.7 mA/cm² above the band gap of 2.20 eV, of which a film 500 nm thick on a mirror, with no reflection at its front, absorbs 8.6. With only the radiative loss of a perfect absorber with that gap, a film's efficiency would be 15.0%. That is as uncertain as the absorption near the edge.", "The shift exceeds the gap that it corrects, so the strength of the absorption near the edge is uncertain. Where that absorption is strong, the index is uncertain too, even at long wavelengths. In a magnet one shift for all transitions is crude, and those within an ion's own shell, which colour many such crystals, are missing. With Bi, spin–orbit coupling could lower the edge by anything from almost nothing to about 1.2 eV, and no value from this spectrum is corrected for that. If p, d or f levels of Bi and Ir form a band edge, spin–orbit coupling mixes them, which can brighten a weak or forbidden transition, though not one that parity forbids, and can shrink the spread between polarisations.", "The remaining notes are on the crystal's structure and ground state.", "Without a U, the gap in r²SCAN of a compound with moments on an open d shell can be several times too narrow."]}, "run_times": {"this_property": ["HSE06 single point with band energies (24 atoms, 18 k-points, bands at 2 k-points, spin-polarised): 71 s on 32 vCPUs (Intel Xeon).", "r²SCAN single point with independent-particle optics, 2 runs (24 atoms, 120 k-points, spin-polarised): 54 s (1 k-point for the optics, 90 empty bands) and 84 min (138 empty bands, k·p interpolation between the k-points) on 16 vCPUs.", "Together these used 23 vCPU-hours."]}}